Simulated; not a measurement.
{"formula": "Rb3BiNp2O9", "space_group": "P-3m1", "property": "magnetic ground state among collinear orders", "method": {"name": "r²SCAN+U (U = 1 eV on Np)", "program": "dft", "known_error": "Our tests don't give its error for the magnetic order of a compound of Np or Pu, and it can choose the wrong order, or give one to a crystal that really has none."}, "notes": ["The moments are spins alone, and a site's is that within a sphere whose radius is about 0.4 of its atom's shortest bond.", "A label such as O2 counts that element's sites, in the structure's order.", "The values with spin–orbit coupling rest on a further run, with no atom moved and the spins started along c. All the others leave it out. A small change in an actinide's spin doesn't show that the coupling matters little.", "The moments on neptunium are the spins alone, without the orbital moment, which opposes the spin and is usually as large or larger. The real moments on neptunium, and their order, may be quite different, or they may vanish.", "With spin–orbit coupling a gap in r²SCAN+U is usually too narrow, so it needn't be nearer the real one than the gap without."], "caution": "Some of these results are doubtful; see the notes after them.", "structure": {"cell": {"a": 6.126, "c": 7.524}, "sites": [["Rb", "1a", 0, 0, 0], ["Rb", "2d", "1/3", "2/3", 0.3392], ["Bi", "1b", 0, 0, 0.5], ["Np", "2d", "1/3", "2/3", 0.8378], ["O", "3e", 0.5, 0, 0], ["O", "6i", 0.1779, 0.8221, 0.6834]], "relaxed_in": "r²SCAN+U (U = 1 eV on Np)", "starting_structure": "a calculated one from the Alexandria database"}, "values": {"magnetic_order": "antiferromagnetic", "kind_of_order_is_decided_in_this_method": true, "net_moment_μB_per_formula_unit": 0.0, "site_moments_μB": {"Np": [1.11, -1.11], "O2": [0.05, -0.05]}, "with_spin_orbit": {"sizes_of_spin_moments_μB": {"Np": 1.03}}, "without_it_on_the_same_k_points": {"sizes_of_spin_moments_μB": {"Np": 1.11}}, "list_of_orders": [{"order": "the ground state's order (spins opposed in all of the Np–Np pairs at 4.30 Å and all at 6.19 Å)", "energy_meV_per_magnetic_atom": -27}, {"order": "spins opposed in 2/3 of the Np–Np pairs at 4.30 Å and 1/3 at 6.19 Å", "energy_meV_per_magnetic_atom": -21}, {"order": "spins opposed in all of the Np–Np pairs at 4.30 Å and none at 6.19 Å", "energy_meV_per_magnetic_atom": -19.1}, {"order": "spins opposed in 2/3 of the Np–Np pairs at 4.30 Å and 2/3 at 6.19 Å", "energy_meV_per_magnetic_atom": -14.8}, {"order": "parallel spins", "energy_meV_per_magnetic_atom": 0}]}, "ground_state": {"method": "r²SCAN+U", "program": "dft", "energy_above_hull_meV_per_atom": 20}, "notes_on_the_results": {"notes": ["By their coarse meshes of k-points, the list's energies can be several meV off.", "Spins are opposed in all of the Np–Np pairs at 4.30 Å and in none at 6.13 Å. The spins form alternating (001) layers, 2.4 to 5.1 Å apart. The pairs that O bridges at over 140° are Np–O–Np at 4.30 Å (180°), all opposed.", "This is the lowest state found from nine collinear starts. The list's distances and energies, per Np, are from rougher runs with fewer k-points, on the structure relaxed from parallel spins. With the full k-points, and relaxed only where that promised a gain, this state lies 28 meV per Np below parallel spins. Relaxing this order promised next to no gain, so its structure is the one to which the parallel start relaxed. The list leaves out further states, from −13.7 up.", "The electrons with a U may settle in several states, and this is the lowest that a search found in this cell."]}}